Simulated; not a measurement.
{"formula": "Rb2HPO4", "space_group": "P2_1", "property": "relaxed structure and formation energy", "method": {"name": "r²SCAN", "program": "dft", "known_error": "On oxides and halides in our tests, it missed measured formation enthalpies by 0.07 eV per atom and volumes by 1% on average. Its competing phases and elements may have used any of our builds. Put on one zero, their energies agreed within 0.13 meV per atom in nine of ten, but about one magnetic run in fifty ended in another state."}, "notes": ["A learned potential took the relaxation's first steps, and DFT finished it. No distortion of lower symmetry was looked for, except any that an order of spins or orbitals brings, so the crystal may be unstable against one.", "The hull is built from a list of measured and predicted phases of these elements, in the same method. Most of those were relaxed by a learned potential and then loosely by DFT, which in a few left the potential's cell as it was.", "A label such as Rb1 counts that element's sites, in the structure's order.", "The formation energy is relative to bcc Rb, H₂ molecules, black P (measured enthalpies usually start from red P or else from white P, which lies higher) and O₂ molecules.", "Our list of phases has no other structure of this formula, so none was compared.", "The gap in r²SCAN is typically 20 to 30% too narrow, by our tests."], "structure": {"cell": {"a": 6.064, "b": 7.989, "c": 6.161, "beta": 117.13}, "sites": [["Rb", "2a", 0.0096, 0, 0.4897], ["Rb", "2a", 0.3612, 0.2766, 0.2296], ["H", "2a", 0.4765, 0.9819, 0.0563], ["P", "2a", 0.3191, 0.7421, 0.1171], ["O", "2a", 0.1339, 0.7606, 0.8498], ["O", "2a", 0.2073, 0.7253, 0.2914], ["O", "2a", 0.477, 0.9175, 0.196], ["O", "2a", 0.4886, 0.1048, 0.846]], "relaxed_in": "r²SCAN", "before_relaxation": {"source": "a guess, made by putting other elements into another crystal's structure, and relaxing or resizing it with learned potentials", "space_group": "P2_1", "cell": {"a": 6.074, "b": 7.964, "c": 6.179, "beta": 117.14}, "sites": [["Rb", "2a", 0.011, 0, 0.4946], ["Rb", "2a", 0.3609, 0.2676, 0.2303], ["H", "2a", 0.485, 0.9773, 0.0525], ["P", "2a", 0.322, 0.7388, 0.1165], ["O", "2a", 0.1372, 0.7567, 0.8497], ["O", "2a", 0.2104, 0.7276, 0.2911], ["O", "2a", 0.4881, 0.9113, 0.1932], ["O", "2a", 0.4916, 0.0962, 0.8455]]}}, "values": {"formation_energy_eV_per_atom": -2.175, "energy_above_hull_meV_per_atom": 0, "cohesive_energy_eV_per_atom": 4.5, "band_gap_eV": 5.01, "gap_is_direct": true, "least_direct_gap_eV": 5.01, "density_g_per_cm3": 3.34, "volume_Å3_per_atom": 16.6, "magnetic_order": "none", "dimensions_of_bonding": 3, "is_polar": true, "nearest_neighbours_Å": {"H–O": 1.0, "P–O": 1.51, "Rb–O": 2.76}, "neighbours": {"Rb1": "6 O at 2.76 to 3.01 Å [RbO₆ octahedron, angles 77 to 107°]", "Rb2": "9 O at 2.82 to 3.50 Å [2 more O at 3.77 Å]", "H": "1 O at 1.00 Å, facing 1 O at 1.65 Å (O–H···O 174°)", "P": "4 O at 1.51 to 1.64 Å", "O1 and O2": "1 P at 1.51 to 1.52 Å and 4 Rb (3 at 2.76 to 3.01 and 1 at 3.32 to 3.50 Å)", "O3": "1 H at 1.00 Å, 1 P at 1.64 Å and 4 Rb (2 at 2.97 to 2.98 and 2 at 3.38 to 3.40 Å)", "O4": "1 P at 1.54 Å and 3 Rb (1 at 2.85, 1 at 2.88 and 1 at 3.12 Å)"}, "shortest_distances_of_other_pairs_Å": {"Rb–P": 3.49, "Rb–Rb": 3.84}, "lowest_mixture_of_other_formulas": [{"formula": "Rb3H3P2O8", "space_group": "C2/m", "share_of_atoms": 0.667, "formation_energy_eV_per_atom": -2.074, "structure_is_from": "OQMD"}, {"formula": "Rb3PO4", "space_group": "Pnma", "share_of_atoms": 0.333, "formation_energy_eV_per_atom": -2.357, "structure_is_from": "the Materials Project"}], "energy_above_that_mixture_meV_per_atom": -7}, "notes_on_the_results": {"notes": ["The relaxed crystal is itself among the listed phases, one built by analogy with a form of Na₂HPO₄.", "No moments survive from a start with parallel spins.", "The band gap is direct, at Γ."]}, "run_times": {"relaxation_and_ground_state": ["The learned potential PET-MAD, first guess at the structure, which DFT may not use (16 atoms): 16 s on 4 vCPUs (AMD EPYC).", "r²SCAN single point (16 atoms, 45 k-points, spin-polarised): 22 s on 4 vCPUs (AMD EPYC).", "r²SCAN single point (16 atoms, 144 k-points): 10 s on 16 vCPUs (AMD EPYC).", "r²SCAN relaxation (16 atoms, 45 k-points, 7 steps): 10 s on 16 vCPUs (AMD EPYC).", "r²SCAN single point with band energies (16 atoms, 45 k-points, bands at 85 k-points): 9 s on 16 vCPUs (AMD EPYC).", "r²SCAN single point with band energies (16 atoms, 45 k-points, bands at 5 k-points): 22 s on 4 vCPUs (Intel Xeon).", "Together these used 12 vCPU-minutes."]}}